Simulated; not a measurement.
{"formula": "Fe2CoPt5", "space_group": "Pbam", "property": "relaxed structure and formation energy", "method": {"name": "r²SCAN", "program": "our DFT code", "known_error": "On magnetic metals in our tests, it missed measured formation enthalpies by 0.08 eV per atom and volumes by 2% on average. Its competing phases and elements may have used any of our builds. Put on one zero, their energies agreed within 0.13 meV per atom in nine of ten, but about one magnetic run in fifty ended in another state."}, "notes": ["A learned potential took the relaxation's first steps, and DFT finished it. No distortion of lower symmetry was looked for, except any that an order of spins or orbitals brings, so the crystal may be unstable against one.", "The values with spin–orbit coupling rest on a further run, with no atom moved and the spins started along c. All the others leave it out. In our tests on six compounds, our DFT code and VASP differed by 0.01 eV per atom on average in the coupling's effect on the formation energy.", "The hull is built from a list of measured and predicted phases of these elements, in the same method. Most of those were relaxed by a learned potential and then loosely by DFT, which in a few left the potential's cell as it was.", "In our tests the cohesive energies of 22 transition metals missed by 0.4 eV per atom on average, and a compound carries its elements' errors in proportion.", "The states at the Fermi level are averaged over about 0.1 eV.", "A label such as Pt1 counts that element's sites, in the structure's order.", "The formation energy is relative to ferromagnetic bcc Fe, ferromagnetic fcc Co (lower in r²SCAN than its usual form) and fcc Pt.", "Our list of phases has no other structure of this formula, so none was compared.", "r²SCAN puts the magnetic metals Cr, Fe and Co too low in energy beside many of their compounds, so one that has been made can seem unstable, most of all where that element is among its competing phases. In our tests, the formation energies of CoSb, Co₂P, Zr₂Co, HfCo₂, FeGe, FeSi and Cr₃Si lay about 0.1 to 0.2 eV per atom above measured ones, but those of Pt's alloys with Cr or Fe (CrPt₃, FePt, FePt₃ and Fe₃Pt) lay about as far below.", "r²SCAN can give a metal moments that are too large, or that the real one lacks, and can choose the wrong order."], "structure": {"cell": {"a": 5.431, "b": 10.882, "c": 3.839}, "sites": [["Fe", "4g", 0.2479, 0.1219, 0], ["Co", "2b", 0, 0, 0.5], ["Pt", "2d", 0, 0.5, 0.5], ["Pt", "4g", 0.2398, 0.8807, 0], ["Pt", "4h", 0.0094, 0.2451, 0.5]], "relaxed_in": "r²SCAN", "before_relaxation": {"source": "a calculated one from the Alexandria database", "space_group": "Pbam", "cell": {"a": 5.472, "b": 10.946, "c": 3.85}, "sites": [["Fe", "4g", 0.2471, 0.1221, 0], ["Co", "2b", 0, 0, 0.5], ["Pt", "2d", 0, 0.5, 0.5], ["Pt", "4g", 0.2389, 0.8812, 0], ["Pt", "4h", 0.008, 0.2454, 0.5]]}}, "values": {"formation_energy_eV_per_atom": -0.295, "energy_above_hull_meV_per_atom": 0, "cohesive_energy_eV_per_atom": 5.6, "band_gap_eV": 0.0, "states_at_fermi_level_per_eV_per_atom": 0.47, "unenhanced_sommerfeld_coefficient_mJ_per_K2_per_mol_of_atoms": 1.11, "density_g_per_cm3": 16.78, "volume_Å3_per_atom": 14.18, "magnetic_order": "ferromagnetic", "kind_of_order_is_decided_in_this_method": true, "net_moment_μB_per_formula_unit": 10.74, "formation_energy_with_spin_orbit_eV_per_atom": -0.279, "band_gap_with_spin_orbit_eV": 0.0, "states_at_fermi_level_with_spin_orbit_per_eV_per_atom": 0.47, "dimensions_of_bonding": 3, "is_polar": false, "nearest_neighbours_Å": {"Fe–Pt": 2.63, "Co–Pt": 2.66}, "neighbours": {"Fe": "10 Pt at 2.63 to 2.82 Å and 2 Co at 2.69 Å [cuboctahedron]", "Co": "8 Pt (4 at 2.66, 2 at 2.67 and 2 at 2.72 Å) and 4 Fe at 2.69 Å [cuboctahedron]", "Pt1": "4 Fe at 2.71 Å, 6 Pt (4 at 2.71 and 2 at 2.77 Å) and 2 Co at 2.72 Å [cuboctahedron]", "Pt2": "4 Fe at 2.63 to 2.82 Å, 2 Co at 2.66 Å and 6 Pt (2 at 2.71, 2 at 2.72 and 2 at 2.78 Å) [cuboctahedron]", "Pt3": "1 Co at 2.67 Å, 4 Fe (2 at 2.68 and 2 at 2.79 Å) and 7 Pt (4 at 2.72, 1 at 2.77 and 2 at 2.78 Å) [cuboctahedron]"}, "shortest_distances_of_other_pairs_Å": {"Fe–Fe": 3.78, "Co–Co": 3.84}, "lowest_mixture_of_other_formulas": [{"formula": "FePt3", "space_group": "Pm-3m", "share_of_atoms": 0.5, "formation_energy_eV_per_atom": -0.297, "structure_is_from": "the Materials Project"}, {"formula": "FeCoPt2", "space_group": "P4/mmm", "share_of_atoms": 0.5, "formation_energy_eV_per_atom": -0.293, "structure_is_from": "OQMD"}], "energy_above_that_mixture_meV_per_atom": 0}, "notes_on_the_results": {"notes": ["The relaxed crystal is itself among the listed phases, one from Alexandria."]}, "run_times": {"relaxation_and_ground_state": ["The learned potential PET-OMat, first guess at the structure, which DFT may not use (16 atoms): 11 s on 4 vCPUs (AMD EPYC).", "Our DFT code, r²SCAN single point, 22 runs: from 15 s (16 atoms, 210 k-points, light settings) to 6.9 min (32 atoms, 96 k-points, spin-polarised, light settings) on 4 vCPUs, summing to 52 min.", "Our DFT code, r²SCAN single point, 2 runs (32 atoms, 108 k-points, spin-polarised, light settings): 42 to 69 s each on 16 vCPUs (AMD EPYC).", "Our DFT code, r²SCAN single point, 2 runs (32 atoms, 108 k-points, spin-polarised, light settings): 5 s each on one H100 GPU.", "Our DFT code, r²SCAN relaxation (16 atoms, 180 k-points, spin-polarised, 6 steps): 61 s on 4 vCPUs (Intel Xeon 6975P-C).", "Our DFT code, r²SCAN relaxation, 2 runs (32 atoms, spin-polarised): 78 s (96 k-points, 7 steps) and 2.1 min (90 k-points, 6 steps) on 16 vCPUs.", "Our DFT code, r²SCAN single point (16 atoms, 210 k-points, spin-polarised, light settings): 2.0 min on 4 vCPUs (AMD EPYC).", "Our DFT code, r²SCAN single point with band energies (16 atoms, 448 k-points, bands at 195 k-points, spin-polarised): 3.3 min on 4 vCPUs (Intel Xeon 6975P-C).", "Our DFT code, r²SCAN single point with density of states (16 atoms, 108 k-points, 864-point k-mesh for the density of states, spin-polarised): 2.0 min on 4 vCPUs (Intel Xeon 6975P-C).", "Our DFT code, r²SCAN+SOC single point with density of states (16 atoms, 108 k-points, 864-point k-mesh for the density of states): 12 min on 16 vCPUs (AMD EPYC).", "Together these used 8.7 vCPU-hours and 10 s of an H100."]}}